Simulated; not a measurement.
{"formula": "Pr2O3", "space_group": "P-3m1", "property": "the band gap in LAK, TASK, mTASK or HLE17, semilocal stand-ins for a hybrid", "method": {"name": "a meta-GGA made for gaps, starting from the crystal as relaxed in r²SCAN", "program": "VASP 6.6.1", "settings": {"functional": "TASK"}, "run_in": "TASK", "in_general": "Each meta-GGA is self-consistent on the ground state's structure and magnetic order, without spin–orbit coupling. In our tests against measured gaps, mean errors for s–p semiconductors and wide-gap insulators were: TASK +0.1 and −0.5 eV, mTASK +0.4 and +0.5, LAK −0.2 and −2.4, HLE17 −0.3 and −1.7, and r²SCAN −0.6 and −2.5. All were low for oxides with empty d shells, and TASK averaged −0.7 in oxides and fluorides. VASP gives the levels, and our own scripts find the band edges. Any check in GPAW calls Libxc through a wrapper of our own for LAK and HLE17, and makes some of its PAW files afresh.", "caveats": ["A structure of 1926 has it in P321. This is the accepted one, in P-3m1.", "Our PAW files hold the 4f electrons of Pr in the core, as those of a trivalent ion, so its 4f moments and levels are left out unless a method treats that shell by name."]}, "structure": {"cell": {"a": 3.895, "c": 6.087}, "sites": [["Pr", "2d", "1/3", "2/3", 0.2475], ["O", "1a", 0, 0, 0], ["O", "2d", "1/3", "2/3", 0.6453]], "relaxed_in": "r²SCAN", "starting_structure": "a calculated one from the Materials Project"}, "values": {"band_gap_in_TASK_in_eV": 5.2, "excess_of_the_least_direct_gap_over_the_band_gap_in_TASK_in_eV": 0.32}, "notes_on_the_results": {"notes": ["Band gap in TASK, by VASP, on the structure that r²SCAN gave: 5.20 eV, indirect, from Γ to K. The least direct gap is 5.52 eV, at K.", "Band gap in r²SCAN itself, by our DFT code in the ground state: 4.17 eV, indirect, from Γ to K."]}, "run_times": {"this_calculation": ["VASP, TASK ground state and band-edge search (5 atoms, 144 k-points): 41 s on 16 vCPUs (Intel Xeon)."]}}